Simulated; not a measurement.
{"formula": "CsTlCaCl6", "space_group": "P312", "property": "refractive index and optical absorption", "method": {"name": "r²SCAN+rVV10 by independent particles, moved to HSE06's gap, without excitons, local fields, phonons or spin–orbit coupling", "program": "dft", "known_error": "In our tests on 54 crystals with direct gaps over 1.2 eV, it missed the refractive index measured below the gap by 3% on average, while Abbe numbers were about a quarter too high, and absorption near the edge was often only half the measured."}, "notes": ["If p, d or f levels of Tl form a band edge, spin–orbit coupling mixes them, which can brighten a weak or forbidden transition, though not one that parity forbids, and can shrink the spread between polarisations.", "The onsets share the error of HSE06's gap. In our tests on 150 semiconductors to which it gave 1 to 4 eV, HSE06 missed the measured gap by 0.3 eV on average, and was up to about 1 eV too narrow in ionic ones.", "The remaining notes are on the crystal's structure and ground state.", "The gap of a halide in r²SCAN+rVV10 is typically 25 to 35% too narrow, by our tests."], "values": {"refractive_index_at_long_wavelengths": 1.69, "electronic_permittivity": 2.86, "refractive_index_at_589_nm": 1.73, "refractive_index_at_589_nm_by_polarisation": {"across c": 1.74, "along c": 1.72}, "birefringence_at_long_wavelengths": 0.01, "birefringence_at_589_nm": 0.014, "abbe_number": 22, "onset_of_direct_absorption_at_1_per_μm_eV": 3.97, "onset_above_band_gap_eV": 0.17, "onset_of_direct_absorption_at_10_per_μm_eV": 4.11, "direct_absorption_at_589_nm_per_μm": 0, "efficiency_of_an_ideal_solar_cell_0.5_μm_thick_by_direct_absorption_percent": 0.1}, "structure": {"cell": {"a": 6.939, "c": 7.551}, "sites": [["Cs", "1a", 0, 0, 0], ["Tl", "1d", "1/3", "2/3", 0.5], ["Ca", "1f", "2/3", "1/3", 0.5], ["Cl", "6l", 0.0132, 0.3801, 0.2977]], "relaxed_in": "r²SCAN+rVV10", "starting_structure": "a calculated one from the Alexandria database"}, "ground_state": {"method": "r²SCAN+rVV10", "program": "dft", "energy_above_hull_meV_per_atom": 45, "magnetic_order": "none"}, "notes_on_the_results": {"notes": ["Every transition is moved up by 0.79 eV, which makes the least direct gap 3.81 eV, as in HSE06. That is also its band gap, to within 0.02 eV.", "The transition across r²SCAN+rVV10's least direct gap, at Γ, is weak: its Kane energy 2|p|²/m is 0.14 eV, as a mean over polarisations (0.21 across c and 0.00 along c). That is summed over the 2 transitions within about 0.03 eV of the lowest. The first transition at that point whose mean Kane energy is 1 eV or more lies 0.26 eV higher.", "Some polarisation reaches 1 per μm at 3.93 eV, and at 4.03 eV all of them do, a spread of 0.11 eV. By axis, it is first reached at 3.93 eV across c and 4.03 eV along c.", "Up to 11 eV, the mean ε₂, smoothed by 0.1 eV, has peaks of 1.9 at 4.3 eV, 6.8 at 6.0 eV and 4.9 at 9.0 eV."]}, "run_times": {"this_property": ["HSE06 single point with band energies (9 atoms, 3×3×3 k-mesh, bands at 4 k-points): 17 s on 16 vCPUs (AMD EPYC).", "r²SCAN+rVV10 single point with independent-particle optics (9 atoms, 4×4×4 k-mesh, 96 bands, k·p interpolation between the k-points): 26 s on 4 vCPUs (AMD EPYC).", "r²SCAN+rVV10 single point with independent-particle optics (9 atoms, 4×4×4 k-mesh, 1 k-point for the optics, 27 empty bands): 39 s on 4 vCPUs (Intel Xeon).", "Together these used 8.9 vCPU-minutes."]}}